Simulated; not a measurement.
{"formula": "La2CrSbO7", "space_group": "Imma", "property": "magnetic ordering temperature, exchange couplings and magnons", "method": {"name": "r²SCAN+U (U = 1 eV on Cr) fit to collinear orders' energies, with a classical Monte Carlo", "program": "The DFT code and UppASD 6.0.2", "known_error": "On oxides and fluorides with a U it was mostly too low, and came within a quarter of the measured ordering temperature for 7 of 9 in our first test but only 1 of 11 in a second, where it gave 0.1 to 2 times the measured one, and it was far too high for a ferromagnetic iodide."}, "notes": ["These values belong to the calculated collinear order, which may well not be the real one, and another order would have others.", "The couplings are from the energies of collinear orders, with the relaxed crystal held. 14 runs were made, in cells of up to 44 atoms. The k-meshes have 18 to 27 points.", "The Curie–Weiss temperature is much rougher than an ordering temperature, and can have the wrong sign where couplings compete.", "A coupling's neighbours are the number of such pairs that an atom of its first site has, on average.", "With the same couplings, quantum spins S would have mean-field and Curie–Weiss temperatures (S + 1)/S times as large as these classical ones.", "With a U the couplings and magnons may still be too strong. Classical spins order too low, which can hide that in the temperature.", "The values leave out spin–orbit coupling.", "The remaining notes are on the crystal's structure and ground state.", "In our tests on oxides, the gap in r²SCAN with a U missed measured ones by 0.5 eV on average, and was about as often too wide as too narrow.", "r²SCAN+U can choose the wrong magnetic order, or give one to a crystal that really has none."], "caution": "The crystal's structure or ground state is in some doubt; see the notes after the results.", "structure": {"cell": {"a": 7.464, "b": 7.478, "c": 10.488}, "sites": [["La", "4a", 0, 0, 0], ["La", "4c", 0.25, 0.25, 0.25], ["Cr", "4d", 0.25, 0.25, 0.75], ["Sb", "4b", 0, 0, 0.5], ["O", "4e", 0, 0.25, 0.1276], ["O", "4e", 0, 0.25, 0.4263], ["O", "4e", 0, 0.25, 0.8315], ["O", "16j", 0.1956, 0.0454, 0.6248]], "relaxed_in": "r²SCAN+U (U = 1 eV on Cr)", "starting_structure": "a guess, made by putting other elements into another crystal's structure, and relaxing or resizing it with learned potentials"}, "values": {"curie_temperature_K": 12, "mean_field_temperature_K": 27, "curie_weiss_temperature_K": 27, "model_keeps_the_order": true, "magnon_bandwidth_meV": 9.5, "spin_wave_stiffness_meV_Å2": 9.4, "exchange_stiffness_pJ_per_m": 0.08, "mean_spins_with_what_they_induce_μB": {"Cr": 3.0}, "chief_couplings": [{"pair": "Cr–Cr", "distance_Å": 3.73, "neighbours": 2, "J_meV": 3.08}, {"pair": "Cr–Cr", "distance_Å": 6.44, "neighbours": 4, "J_meV": 0.24}, {"pair": "Cr–Cr", "distance_Å": 7.44, "neighbours": 4, "J_meV": -0.03}, {"pair": "Cr–Cr", "distance_Å": 7.44, "neighbours": 4, "J_meV": -0.02}, {"pair": "Cr–Cr", "distance_Å": 7.48, "neighbours": 2, "J_meV": 0.01}]}, "ground_state": {"method": "r²SCAN+U", "program": "dft", "energy_above_hull_meV_per_atom": 30, "magnetic_order": "ferromagnetic", "kind_of_order_is_decided_in_this_method": false}, "notes_on_the_results": {"notes": ["They are fitted to E = −Σ J e·e over pairs of unit vectors, so a positive J favours parallel spins. There are 6 couplings, out to 7.5 Å, which take in those of longer bonds. Of the couplings, 1 is too small to tell from none, and taken as none. The fit misses the energies by 0.01 meV per spin, where those energies span 7.1 meV per spin.", "All of one atom's couplings add up to: Cr +6.97 meV.", "In the model this order is stable against every small turn, so no spiral, canting or other order lies lower.", "The magnons are from linear spin-wave theory without anisotropy. Their stiffness is the geometric mean of three principal values that run from 4.2 to 28 meV Å².", "The remaining notes are on the crystal's structure and ground state.", "The magnetic order is undecided, since the lowest states are too close to rank with confidence.", "The gap depends on the order: in r²SCAN+U and on the same k-points, another state, with opposed spins and no net moment, has a gap that is 0.15 eV wider."]}, "run_times": {"this_property": ["r²SCAN+U single point, 2 runs (22 atoms, 3×3×3 k-mesh, spin-polarised): 19 to 20 s each on 4 vCPUs (AMD EPYC).", "r²SCAN+U single point, 12 runs (44 atoms, spin-polarised): from 11 s to 24 s (both of those: 18 k-points) on 16 vCPUs (AMD EPYC), summing to 3.6 min.", "UppASD, classical Heisenberg Monte Carlo temperature scan with the model's ground state and spin waves (2 spins and 16 couplings per cell, supercells of some thousands of spins): 22 s on 16 vCPUs (AMD EPYC).", "Together these used 66 vCPU-minutes."]}}